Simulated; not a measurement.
{"material": "amorphous SiO₂/largely crystalline HfO₂ with an oxide layer of 50% La and 50% Pr", "family": "dipole layers between amorphous silica and largely crystalline hafnia", "design": {"dopant": "Pr", "codopant": "La", "share": 50}, "added_cations_1e14_per_cm2": {"La": 3.63, "Pr": 3.63}, "method": "Learned potentials made this structure. NEP89 quenched the two films, and PET-MAD relaxed them, and then, with every mass set to 25 u, melted the middle of the stack at 5000 K, held it at 3200 K for 4.5 ps, cooled it to 1400 K in 9 ps and then to 100 K, and relaxed it. r²SCAN in our DFT code at 500 eV (PAW, Γ point, dipole correction) then relaxed it for up to 12 steps, towards 0.12 eV/Å. Atoms tagged 0 stayed where the potentials put them, and those tagged 2 moved as one body. The undoped stacks' and crystalline oxides' values were calculated beforehand in our DFT code, with the same PAW files. A threshold shift is the vacuum step of a blank, which is the same stack with a layer of HfO₂, less this stack's. The learned potential is poor for open 4f shells, so it melted La in place of Pr, and only the DFT relaxation tells the two apart. There Pr is trivalent, with its 4f electrons held in the core, so their levels are left out of the gap.", "check_against_measurements": "This method missed its check: for six elements, differences between mean shifts were 0.32 V off, where 0.25 was allowed and predicting no change gives 0.44. That supports a large change's direction, and not its size. The other quantities are unchecked. No measured shift was compared for Pr.", "limits": "There is no silicon channel, gate metal or fixed charge, and the layer was put at the interface by hand. The potentials have no explicit long-range electrostatics. PET-MAD's energies favour large dipoles more than r²SCAN's do, so it probably exaggerates differences between layers. The slab's free faces can set its gap. The melt's height is fixed by an assumed volume for each oxide, which the added thickness mostly repeats.", "note": "This is one small glass. Its step scatters from glass to glass by 0.6 to 1.2 V, depending on the layer, so only the mean of many is a prediction. A state's shares are as our DFT code divides it among the atoms, and another division would give other shares.", "caution": "Some of these results are doubtful; see the notes after them.", "zero_of_the_shifts": "The blank only adds HfO₂ to HfO₂, which should shift nothing, yet its vacuum step lies 0.26 ± 0.05 V from that of the stack with no layer, for an unknown cause. So the zero of these shifts is unsure by about that much, and those from the blank were mostly more negative than the measured ones.", "threshold_shift_of_all_cells_V": {"mean": -0.665, "standard_error": 0.074, "cells": 126, "mean_from_the_stack_with_no_layer": -0.4}, "r2SCAN": {"vacuum_step_hafnia_less_silica_eV": -0.422, "slab_gap_eV": 4.121, "highest_filled_state_shares": {"Si": 0.0, "O": 0.93, "Hf": 0.01, "Pr": 0.02, "La": 0.04}, "lowest_empty_state_shares": {"Si": 0.03, "O": 0.47, "Hf": 0.46, "Pr": 0.03, "La": 0.02}, "threshold_shift_V": -0.539, "largest_force_left_eV_per_angstrom": 0.084, "dopants": {"La": {"effective_coordination_number": 5.34, "oxygen_bond_angstrom": 2.419, "share_of_its_oxygens_on_Si": 0.52, "share_of_its_oxygens_on_Hf": 0.33}, "Pr": {"effective_coordination_number": 5.37, "oxygen_bond_angstrom": 2.397, "share_of_its_oxygens_on_Si": 0.35, "share_of_its_oxygens_on_Hf": 0.6}}, "Si_O_Si_bridges": 41, "oxygens_on_one_Si": 14, "O_O_bonds": 0}, "structure_from_the_learned_potentials": {"cell_angstrom": [10.5, 10.5, 29.0], "elements": "Si O Si O O Si Si O Si O O O O Si O Si O O O O Si O Si O O Si Si Si O O O O Si O O Si O O O Si O O O Si O Si O O O O O O O Si Si O O O O O O O Si Si Si O Si O O Si O O Hf Hf Hf Hf Hf O O O Hf Hf O Hf Hf O O O O O O Hf O O O O O O Hf Hf O Hf O O O O O O Hf O O O Hf O Hf O Hf Hf O O O O O Hf O Hf O O O O O Hf Hf O Hf Hf O O O O O O O O Pr O O O Pr La O O O O O La O O La La O Pr O Pr", "tags": "11110010100100000000010111100001010100101010001010110011000111111111001122212222211122112112121211111212111212122212112122121212122112212111212211111111111111111111", "positions_angstrom": [[7.203, 4.797, 8.884], [1.986, 1.922, 11.764], [9.282, 10.276, 10.989], [7.282, 7.852, 13.774], [0.617, 8.298, 5.53], [5.634, 7.336, 8.211], [0.788, 1.302, 12.777], [6.863, 6.361, 8.66], [8.642, 7.949, 12.931], [8.092, 10.269, 7.606], [0.619, 5.64, 5.666], [4.775, 7.725, 9.537], [3.835, 1.949, 5.04], [0.667, 4.243, 6.496], [4.625, 6.351, 7.385], [8.202, 0.136, 6.012], [4.425, 3.103, 7.281], [7.179, 9.641, 5.2], [0.771, 4.534, 8.094], [8.822, 2.155, 8.24], [4.677, 1.736, 8.12], [6.049, 3.984, 9.686], [8.435, 2.931, 6.874], [2.221, 8.476, 9.654], [6.803, 4.643, 12.092], [8.316, 4.204, 15.584], [2.992, 1.167, 10.678], [1.352, 7.004, 6.126], [7.817, 1.752, 5.889], [5.42, 7.312, 5.038], [9.778, 3.491, 6.174], [10.282, 9.457, 10.031], [3.579, 0.453, 5.683], [5.856, 2.287, 11.802], [2.006, 3.444, 6.063], [3.29, 7.346, 10.152], [9.753, 10.49, 5.532], [1.272, 7.04, 7.759], [7.681, 3.209, 14.49], [5.799, 8.831, 5.605], [3.993, 0.424, 11.748], [2.869, 7.014, 5.577], [1.288, 8.383, 15.809], [7.788, 0.97, 8.655], [6.238, 1.427, 8.444], [0.658, 9.84, 6.028], [8.521, 4.817, 9.843], [2.009, 0.063, 5.473], [0.096, 6.367, 9.947], [0.725, 9.852, 7.637], [8.077, 0.503, 10.167], [9.949, 7.999, 13.917], [3.978, 0.544, 7.261], [3.627, 3.347, 5.886], [9.473, 5.684, 10.884], [1.92, 0.42, 9.746], [5.976, 8.555, 7.198], [4.214, 4.76, 5.287], [7.401, 4.099, 7.397], [8.868, 3.32, 16.846], [8.7, 6.856, 11.713], [3.917, 1.925, 9.576], [5.632, 3.849, 11.281], [1.207, 5.898, 8.888], [4.906, 1.359, 12.822], [0.35, 2.564, 13.639], [1.171, 9.612, 9.189], [10.12, 4.629, 11.89], [4.566, 9.791, 5.122], [4.319, 6.324, 5.782], [10.025, 1.047, 11.701], [2.656, 5.921, 9.622], [6.877, 4.398, 22.43], [9.464, 2.645, 23.528], [4.214, 9.647, 23.521], [9.666, 1.491, 17.135], [9.466, 9.645, 23.526], [8.317, 0.898, 23.954], [5.468, 6.146, 21.945], [2.746, 6.147, 22.141], [1.63, 4.398, 22.432], [5.305, 6.386, 19.816], [9.46, 5.205, 15.09], [5.348, 2.408, 19.764], [9.463, 6.144, 23.528], [5.508, 4.401, 23.905], [9.266, 7.991, 16.59], [1.1, 4.458, 20.113], [0.258, 7.9, 23.894], [1.754, 9.568, 18.325], [0.853, 2.718, 18.043], [1.63, 7.898, 22.425], [9.03, 5.837, 18.706], [8.316, 4.398, 23.956], [1.458, 7.805, 20.298], [0.257, 4.393, 23.902], [7.066, 4.914, 16.315], [1.365, 0.945, 20.361], [0.23, 6.555, 15.838], [0.057, 2.541, 19.874], [4.098, 9.858, 16.598], [6.879, 7.893, 22.426], [1.617, 6.122, 14.486], [2.743, 2.65, 22.144], [4.484, 0.623, 19.182], [4.452, 8.039, 14.486], [4.358, 5.058, 14.383], [0.219, 2.64, 21.946], [2.449, 4.267, 18.251], [7.998, 6.144, 22.134], [3.485, 3.04, 19.376], [5.465, 2.656, 21.945], [6.881, 0.898, 22.426], [2.743, 9.649, 22.133], [10.223, 9.599, 15.329], [5.506, 0.899, 23.893], [5.781, 9.686, 19.694], [0.486, 9.666, 19.786], [8.317, 7.891, 23.954], [6.804, 9.26, 17.981], [7.993, 2.65, 22.14], [3.067, 7.902, 23.952], [8.794, 3.201, 19.475], [4.214, 2.649, 23.531], [6.116, 2.911, 17.988], [1.628, 0.898, 22.427], [9.744, 0.655, 18.928], [3.067, 0.896, 23.952], [0.949, 10.387, 13.569], [0.216, 9.649, 21.941], [5.508, 7.898, 23.897], [8.074, 7.724, 18.304], [7.538, 4.36, 18.395], [3.066, 4.401, 23.962], [4.216, 6.148, 23.53], [0.203, 6.32, 19.724], [5.466, 9.644, 21.938], [6.832, 7.876, 20.309], [6.712, 0.917, 20.355], [6.346, 4.428, 20.176], [0.223, 6.143, 21.948], [4.398, 8.184, 19.474], [0.257, 0.893, 23.9], [7.99, 9.645, 22.144], [3.109, 7.936, 17.527], [3.973, 2.328, 13.727], [8.654, 0.214, 15.927], [6.553, 6.315, 18.286], [6.075, 9.468, 15.444], [5.458, 6.456, 13.025], [9.569, 8.186, 19.546], [4.208, 4.463, 11.647], [3.136, 3.404, 16.626], [0.689, 0.62, 16.254], [5.837, 0.504, 13.789], [2.44, 4.18, 13.272], [3.762, 5.744, 18.652], [3.439, 7.329, 11.75], [8.596, 3.04, 12.458], [2.804, 1.014, 17.579], [8.64, 9.401, 12.154], [5.233, 3.421, 15.594], [1.105, 6.056, 17.713], [2.421, 8.291, 13.663]]}, "structure_after_r2SCAN": {"cell_angstrom": [10.5, 10.5, 29.0], "elements": "Si O Si O O Si Si O Si O O O O Si O Si O O O O Si O Si O O Si Si Si O O O O Si O O Si O O O Si O O O Si O Si O O O O O O O Si Si O O O O O O O Si Si Si O Si O O Si O O Hf Hf Hf Hf Hf O O O Hf Hf O Hf Hf O O O O O O Hf O O O O O O Hf Hf O Hf O O O O O O Hf O O O Hf O Hf O Hf Hf O O O O O Hf O Hf O O O O O Hf Hf O Hf Hf O O O O O O O O Pr O O O Pr La O O O O O La O O La La O Pr O Pr", "tags": "11110010100100000000010111100001010100101010001010110011000111111111001122212222211122112112121211111212111212122212112122121212122112212111212211111111111111111111", "positions_angstrom": [[7.173, 4.794, 8.87], [2.042, 1.984, 11.733], [9.314, 10.273, 10.939], [7.408, 7.851, 13.753], [0.617, 8.298, 5.53], [5.634, 7.336, 8.211], [0.813, 1.34, 12.66], [6.863, 6.361, 8.66], [8.73, 7.944, 12.852], [8.092, 10.269, 7.606], [0.619, 5.64, 5.666], [4.778, 7.77, 9.505], [3.835, 1.949, 5.04], [0.667, 4.243, 6.496], [4.625, 6.351, 7.385], [8.202, 0.136, 6.012], [4.425, 3.103, 7.281], [7.179, 9.641, 5.2], [0.771, 4.534, 8.094], [8.822, 2.155, 8.24], [4.677, 1.736, 8.12], [5.972, 4.016, 9.616], [8.435, 2.931, 6.874], [2.231, 8.48, 9.654], [6.754, 4.664, 11.998], [8.436, 4.335, 15.293], [3.0, 1.186, 10.655], [1.352, 7.004, 6.126], [7.817, 1.752, 5.889], [5.42, 7.312, 5.038], [9.778, 3.491, 6.174], [10.276, 9.416, 9.984], [3.579, 0.453, 5.683], [5.873, 2.288, 11.626], [2.006, 3.444, 6.063], [3.312, 7.35, 10.121], [9.753, 10.49, 5.532], [1.272, 7.04, 7.759], [7.77, 3.251, 14.296], [5.799, 8.831, 5.605], [4.014, 0.401, 11.685], [2.869, 7.014, 5.577], [1.412, 8.49, 15.573], [7.788, 0.97, 8.655], [6.238, 1.427, 8.444], [0.658, 9.84, 6.028], [8.504, 4.788, 9.8], [2.009, 0.063, 5.473], [0.113, 6.34, 9.947], [0.725, 9.852, 7.637], [8.073, 0.496, 10.16], [10.102, 7.995, 13.734], [3.978, 0.544, 7.261], [3.627, 3.347, 5.886], [9.458, 5.654, 10.844], [1.905, 0.424, 9.757], [5.976, 8.555, 7.198], [4.214, 4.76, 5.287], [7.401, 4.099, 7.397], [9.01, 3.497, 16.569], [8.694, 6.862, 11.631], [3.904, 1.938, 9.545], [5.568, 3.869, 11.217], [1.224, 5.891, 8.885], [5.039, 1.306, 12.685], [0.311, 2.511, 13.593], [1.179, 9.61, 9.184], [10.051, 4.57, 11.835], [4.566, 9.791, 5.122], [4.319, 6.324, 5.782], [10.09, 1.07, 11.548], [2.688, 5.932, 9.577], [7.049, 4.574, 22.069], [9.636, 2.821, 23.168], [4.386, 9.824, 23.16], [9.824, 1.658, 16.792], [9.638, 9.821, 23.165], [8.489, 1.075, 23.593], [5.64, 6.322, 21.584], [2.918, 6.323, 21.78], [1.802, 4.574, 22.071], [5.432, 6.554, 19.444], [9.564, 5.338, 14.785], [5.493, 2.576, 19.45], [9.635, 6.32, 23.167], [5.68, 4.577, 23.544], [9.398, 8.16, 16.334], [1.305, 4.623, 19.764], [0.429, 8.076, 23.534], [1.93, 9.677, 17.98], [0.988, 2.919, 17.668], [1.802, 8.075, 22.064], [9.202, 6.015, 18.361], [8.488, 4.574, 23.595], [1.636, 7.968, 19.958], [0.429, 4.57, 23.541], [7.18, 5.054, 16.001], [1.55, 1.119, 19.983], [0.327, 6.679, 15.572], [0.239, 2.726, 19.521], [4.345, 10.127, 16.373], [7.051, 8.069, 22.065], [1.771, 6.215, 14.299], [2.915, 2.826, 21.784], [4.592, 0.803, 18.975], [4.489, 8.074, 14.547], [4.544, 5.083, 14.302], [0.391, 2.816, 21.585], [2.587, 4.451, 17.839], [8.17, 6.32, 21.774], [3.659, 3.216, 18.919], [5.636, 2.832, 21.584], [7.052, 1.074, 22.066], [2.915, 9.825, 21.772], [10.328, 9.7, 15.105], [5.678, 1.076, 23.532], [5.915, 9.867, 19.351], [0.672, 9.829, 19.43], [8.489, 8.067, 23.593], [6.978, 9.438, 17.655], [8.165, 2.826, 21.779], [3.239, 8.078, 23.591], [8.977, 3.41, 19.189], [4.386, 2.826, 23.17], [6.314, 3.031, 17.683], [1.8, 1.074, 22.066], [9.923, 0.833, 18.578], [3.239, 1.072, 23.591], [1.042, 10.38, 13.336], [0.388, 9.825, 21.58], [5.68, 8.074, 23.536], [8.224, 7.888, 18.06], [7.718, 4.536, 18.095], [3.238, 4.577, 23.601], [4.387, 6.325, 23.17], [0.391, 6.494, 19.388], [5.638, 9.82, 21.577], [7.0, 8.054, 19.954], [6.884, 1.09, 19.994], [6.5, 4.598, 19.837], [0.395, 6.319, 21.587], [4.567, 8.345, 19.096], [0.429, 1.069, 23.539], [8.162, 9.821, 21.783], [3.33, 8.083, 17.081], [4.189, 2.224, 13.707], [8.77, 0.366, 15.63], [6.716, 6.482, 17.956], [6.287, 9.553, 15.271], [5.537, 6.505, 12.998], [9.75, 8.348, 19.252], [4.132, 4.402, 11.625], [3.174, 3.571, 16.169], [0.827, 0.708, 15.975], [6.092, 0.424, 13.471], [2.563, 4.114, 13.472], [3.946, 5.909, 18.217], [3.523, 7.324, 11.702], [8.535, 2.965, 12.234], [2.932, 1.164, 17.332], [8.693, 9.42, 12.125], [5.458, 3.418, 15.444], [1.269, 6.212, 17.409], [2.516, 8.391, 13.491]]}, "notes_on_the_results": {"known_limit": "Where our DFT code holds a lanthanide's 4f shell in the core, it uses pslibrary's PAW files with an added f projector. That projector was set by agreement with VASP, so a repeat in VASP isn't wholly independent. "}, "run_times": ["melt and quench of 2 cells with the learned potential PET-MAD, 64 runs (164 atoms): 2,612 to 6,873 s each on 4 vCPUs (AMD EPYC, Intel Xeon).", "r²SCAN relaxation in our DFT code, 126 runs (164 atoms): 172 to 1,145 s each on 16 vCPUs (AMD EPYC, Intel Xeon).", "HSE06 single point in our DFT code, 4 runs (164 atoms): 485 to 807 s each on 16 vCPUs (AMD EPYC, Intel Xeon)."]}